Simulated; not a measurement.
{"formula": "DyCu3S3", "space_group": "R-3", "property": "band gap", "method": {"name": "HSE06, without phonons or spin–orbit coupling", "program": "our DFT code", "known_error": "In our tests on 80 compounds of Cu or Ag, HSE06 missed the measured gap by 0.35 eV on average, and was usually too narrow."}, "notes": ["Real 4f levels can lie within the gap, and absorb light below it.", "Coordinates of k are in the reciprocal axes of the conventional cell.", "The remaining notes are on the crystal's structure and ground state.", "Dy is calculated as trivalent, with its 4f electrons held in the core, so their moment and levels are left out. Its PAW file is pslibrary's, regenerated with an added f projector that was set by agreement with VASP."], "structure": {"cell": {"a": 6.654, "c": 19.056}, "sites": [["Dy", "6c", 0, 0, 0.1665], ["Cu", "18f", 0.0005, 0.339, 0.6231], ["S", "18f", 0.0009, 0.3332, 0.4159]], "relaxed_in": "r²SCAN", "starting_structure": "a calculated one from the Materials Project"}, "values": {"band_gap_eV": 2.19, "gap_type": "indirect", "valence_top_at": "Γ", "conduction_bottom_at": "zone-boundary point k = (0.5, 0, 0.5)", "least_direct_gap_eV": 2.5, "least_direct_gap_at": "Γ"}, "measured": ["Measured on Cu3DyS3 (trigonal, P-3): band gap 1.6 eV (conductivity)."], "ground_state": {"method": "r²SCAN", "program": "our DFT code", "energy_above_hull_meV_per_atom": 0, "band_gap_eV": 1.5, "magnetic_order_without_4f_moments": "none"}, "notes_on_the_results": {"notes": ["The remaining notes are on the crystal's structure and ground state.", "An estimate puts this formula's other structure higher. It rests on a stored DFT result in VASP's r²SCAN, shifted by a fit to the scale of our DFT code's r²SCAN. Only the shift depends on a structure that a learned potential relaxed."]}, "run_times": {"this_property": ["Our DFT code, HSE06 single point with band energies (14 atoms, 50 k-points, bands at 4 k-points): 67 s on 16 vCPUs (AMD EPYC)."]}}